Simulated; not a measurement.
{"formula": "TlAg2CeBr6", "space_group": "R3", "property": "refractive index and optical absorption", "method": {"name": "r²SCAN+U by independent particles, moved to HSE06's gap, without excitons, local fields, phonons or spin–orbit coupling", "program": "dft", "known_error": "We have no test on magnets, and in our tests on 54 other crystals with direct gaps over 1.2 eV, it missed the refractive index measured below the gap by 3% on average."}, "notes": ["In a magnet one shift for all transitions is crude, and those within an ion's own shell, which colour many such crystals, are missing. With Tl, spin–orbit coupling could lower the edge by anything from almost nothing to about 1.2 eV, and no value from this spectrum is corrected for that. If p, d or f levels of Tl form a band edge, spin–orbit coupling mixes them, which can brighten a weak or forbidden transition, though not one that parity forbids, and can shrink the spread between polarisations. r²SCAN+U misplaces the f levels of Ce, so the transitions from or to them are unreliable.", "Spin–orbit coupling, which is left out, splits a partly filled f shell, and may change the gap and this spectrum markedly.", "The onsets share the error of HSE06's gap. We have no test on such magnets, and in our tests on 44 magnetic insulators of 3d metals HSE06 missed the measured gap by 0.7 eV on average.", "Coordinates of k are in the reciprocal axes of the conventional cell.", "The remaining notes are on the crystal's structure and ground state.", "In our tests on UO₂, CeO₂ and CeF₃, the gap in r²SCAN+U was about 1 to 3 eV too narrow (against the measured gaps in Chen and Kaltsoyannis, J. Phys. Chem. C 126, 11426, 2022; Lukens et al., Chemical Science, 2023; and Itoh et al., Journal of Luminescence, 2009).", "r²SCAN+U can choose the wrong magnetic order, or give one to a crystal that really has none."], "caution": "Some of these results are doubtful; see the notes after them.", "structure": {"cell": {"a": 7.452, "c": 20.375}, "sites": [["Tl", "3a", 0, 0, 0], ["Ag", "3a", 0, 0, 0.1919], ["Ag", "3a", 0, 0, 0.7062], ["Ce", "3a", 0, 0, 0.5181], ["Br", "9b", 0.0032, 0.3481, 0.4484], ["Br", "9b", 0.0766, 0.7385, 0.2781]], "relaxed_in": "r²SCAN+U (U = 1 eV on Ce)", "starting_structure": "a calculated one from the Alexandria database"}, "values": {"refractive_index_at_long_wavelengths": 1.94, "electronic_permittivity": 3.76, "refractive_index_at_589_nm": 1.99, "refractive_index_at_589_nm_by_polarisation": {"across c": 1.99, "along c": 1.98}, "birefringence_at_long_wavelengths": 0.009, "birefringence_at_589_nm": 0.011, "abbe_number": 26, "onset_of_direct_absorption_at_1_per_μm_eV": 3.91, "onset_above_band_gap_eV": 0.39, "onset_of_direct_absorption_at_10_per_μm_eV": 5.1, "direct_absorption_at_589_nm_per_μm": 0, "efficiency_of_an_ideal_solar_cell_0.5_μm_thick_by_direct_absorption_percent": 0.5}, "ground_state": {"method": "r²SCAN+U", "program": "dft", "energy_above_hull_meV_per_atom": 43, "magnetic_order": "ferromagnetic", "kind_of_order_is_decided_in_this_method": false}, "notes_on_the_results": {"notes": ["Every transition is moved up by 1.48 eV, which makes the least direct gap 3.59 eV, as in HSE06. The band gap in HSE06 is 3.52 eV, and without a phonon or the flip of a spin nothing is absorbed between the two.", "The transition across r²SCAN+U's least direct gap, at the zone-boundary point k = (0, 0.5, 1), is weak: its Kane energy 2|p|²/m is 0.02 eV, as a mean over polarisations. That is summed over the 3 transitions within about 0.03 eV of the lowest. The first transition at that point whose mean Kane energy is 1 eV or more lies 2.30 eV higher.", "Direct absorption that is under 1 per μm, but can still matter in a thick piece, begins at the least direct gap of 3.59 eV.", "Some polarisation reaches 1 per μm at 3.67 eV, but from 3.73 to 3.90 eV none does, and only at 3.91 eV do they all. By axis, it is first reached at 3.67 eV across c and 3.91 eV along c. In between, the strongest absorption falls back to 0.94 per μm, at 3.84 eV.", "Up to 11 eV, the mean ε₂, smoothed by 0.1 eV, has peaks of 5.0 at 7.2 eV and 4.9 at 8.9 eV.", "A weaker band lies below the main absorption, and the onset at 1 per μm may be either's.", "The remaining notes are on the crystal's structure and ground state.", "The magnetic order is undecided, since the lowest states are too close to rank with confidence. The spins lie 7.5 Å or more apart and hardly couple, so they would be paramagnetic at all but the lowest temperatures."]}, "run_times": {"this_property": ["HSE06 single point with band energies (10 atoms, 25 k-points, bands at 4 k-points, spin-polarised): 2.9 min on 16 vCPUs (Intel Xeon).", "r²SCAN+U single point with independent-particle optics, 2 runs (10 atoms, 128 k-points, spin-polarised): 26 s (1 k-point for the optics, 32 empty bands) and 3.1 min (69 empty bands, k·p interpolation between the k-points) on 16 vCPUs (AMD EPYC).", "Together these used 1.7 vCPU-hours."]}}